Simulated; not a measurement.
{"formula": "KMnHP3O10", "space_group": "P-1", "property": "relaxed structure and formation energy", "method": {"name": "r²SCAN+U (U = 1.7 eV on Mn)", "program": "dft", "known_error": "On oxides and halides with a U in our tests, it missed measured formation enthalpies by 0.03 eV per atom and volumes by 1% on average. Its competing phases and elements may have used any of our builds. Put on one zero, their energies agreed within 0.13 meV per atom in nine of ten, but about one magnetic run in fifty ended in another state."}, "notes": ["DFT took every step of the relaxation. No distortion of lower symmetry was looked for, except any that an order of spins or orbitals brings, so the crystal may be unstable against one.", "The hull is built from a list of measured and predicted phases of these elements, in the same method. Most of those were relaxed by a learned potential and then loosely by DFT, which in a few left the potential's cell as it was.", "The energies of the metals with a U, and of O₂, F₂ and Cl₂, each have a shift that is fitted to measured formation enthalpies.", "A label such as Mn1 counts that element's sites, in the structure's order.", "The formation energy is relative to bcc K, Mn's fitted energy, H₂ molecules, black P (measured enthalpies usually start from red P or else from white P, which lies higher) and O₂'s fitted energy.", "In our tests on oxides, the gap in r²SCAN with a U missed measured ones by 0.5 eV on average, and was about as often too wide as too narrow.", "r²SCAN+U can choose the wrong magnetic order, or give one to a crystal that really has none."], "caution": "Some of these results are doubtful; see the notes after them.", "structure": {"cell": {"a": 7.184, "b": 7.314, "c": 9.189, "alpha": 71.38, "beta": 73.66, "gamma": 70.36}, "sites": [["K", "2i", 0.0719, 0.4581, 0.2411], ["Mn", "1a", 0, 0, 0], ["Mn", "1h", 0.5, 0.5, 0.5], ["H", "1b", 0, 0, 0.5], ["H", "1e", 0.5, 0.5, 0], ["P", "2i", 0.2409, 0.8837, 0.2863], ["P", "2i", 0.3359, 0.6916, 0.7962], ["P", "2i", 0.3526, 0.1042, 0.7151], ["O", "2i", 0.0969, 0.041, 0.3705], ["O", "2i", 0.1392, 0.7276, 0.9106], ["O", "2i", 0.1798, 0.1474, 0.8494], ["O", "2i", 0.1831, 0.885, 0.1402], ["O", "2i", 0.2823, 0.6725, 0.3911], ["O", "2i", 0.3324, 0.5736, 0.6876], ["O", "2i", 0.3477, 0.2661, 0.5681], ["O", "2i", 0.3604, 0.9052, 0.6786], ["O", "2i", 0.4484, 0.9478, 0.2202], ["O", "2i", 0.4776, 0.395, 0.1301]], "relaxed_in": "r²SCAN+U (U = 1.7 eV on Mn)", "before_relaxation": {"source": "a calculated one from the Materials Project", "space_group": "P-1", "cell": {"a": 7.3, "b": 7.428, "c": 9.299, "alpha": 71.18, "beta": 73.51, "gamma": 70.49}, "sites": [["K", "2i", 0.0778, 0.4531, 0.2429], ["Mn", "1a", 0, 0, 0], ["Mn", "1h", 0.5, 0.5, 0.5], ["H", "1b", 0, 0, 0.5], ["H", "1e", 0.5, 0.5, 0], ["P", "2i", 0.2454, 0.8833, 0.2862], ["P", "2i", 0.3349, 0.6926, 0.7964], ["P", "2i", 0.3522, 0.1042, 0.7154], ["O", "2i", 0.1076, 0.0363, 0.3748], ["O", "2i", 0.1406, 0.7287, 0.9115], ["O", "2i", 0.1772, 0.149, 0.8468], ["O", "2i", 0.1835, 0.8906, 0.1411], ["O", "2i", 0.2869, 0.6706, 0.3868], ["O", "2i", 0.3274, 0.58, 0.6864], ["O", "2i", 0.3498, 0.265, 0.5684], ["O", "2i", 0.3623, 0.9054, 0.6798], ["O", "2i", 0.4525, 0.9462, 0.2173], ["O", "2i", 0.4794, 0.3977, 0.131]]}}, "values": {"formation_energy_eV_per_atom": -2.315, "energy_above_hull_meV_per_atom": 0, "band_gap_eV": 1.5, "gap_is_direct": false, "least_direct_gap_eV": 1.53, "density_g_per_cm3": 2.73, "volume_Å3_per_atom": 13.21, "magnetic_order": "ferromagnetic", "kind_of_order_is_decided_in_this_method": false, "net_moment_μB_per_formula_unit": 4.0, "dimensions_of_bonding": 3, "is_polar": false, "nearest_neighbours_Å": {"H–O": 1.2, "P–O": 1.48, "Mn–O": 1.9, "K–O": 2.73}, "neighbours": {"K": "9 O at 2.73 to 3.38 Å [2 more O at 3.68 to 3.70 Å]", "Mn1": "6 O (2 at 1.90, 2 at 1.93 and 2 at 2.21 Å) [MnO₆ octahedron, uneven bonds, angles 86 to 94°]", "Mn2": "6 O (2 at 1.92, 2 at 1.95 and 2 at 2.17 Å) [MnO₆ octahedron, uneven bonds, angles 85 to 95°]", "H1 and H2": "2 O at 1.20 Å (180° apart)", "P1, P2 and P3": "4 O at 1.48 to 1.62 Å", "O1 and O10": "1 H at 1.20 Å, 1 P at 1.52 Å and 1 K at 2.73 to 2.86 Å", "O2": "1 P at 1.50 Å, 1 Mn at 2.21 Å (P–O–Mn 124°) and 2 K at 3.06 and 3.14 Å", "O3 and O6": "1 P at 1.51 to 1.52 Å, 1 Mn at 1.92 to 1.93 Å (P–O–Mn 135 to 137°) and 1 K at 2.85 to 2.86 Å", "O4 and O5": "1 P at 1.51 to 1.52 Å, 1 Mn at 1.90 to 1.95 Å (P–O–Mn 134 to 148°) and 1 K at 3.26 to 3.28 Å", "O7": "1 P at 1.48 Å, 1 Mn at 2.17 Å (P–O–Mn 125°) and 1 K at 3.38 Å", "O8 and O9": "2 P at 1.58 to 1.62 Å (130 to 135° apart)"}, "shortest_distances_of_other_pairs_Å": {"K–P": 3.59, "K–Mn": 3.81}, "lowest_mixture_of_other_formulas": [{"formula": "KMnP4O12", "space_group": "C2/m", "share_of_atoms": 0.375, "formation_energy_eV_per_atom": -2.409, "structure_is_by_analogy": true}, {"formula": "KMnP2O7", "space_group": "P2_1/c", "share_of_atoms": 0.344, "formation_energy_eV_per_atom": -2.454, "structure_is_by_analogy": true}, {"formula": "K(H3PO4)(H2PO4)", "space_group": "P2_1/c", "share_of_atoms": 0.167, "formation_energy_eV_per_atom": -1.868, "structure_is_from": "the Materials Project"}, {"formula": "MnHP2O7", "space_group": "P2_1/c", "share_of_atoms": 0.115, "formation_energy_eV_per_atom": -2.2, "structure_is_from": "the Materials Project"}], "energy_above_that_mixture_meV_per_atom": -5}, "notes_on_the_results": {"notes": ["Another state ties with parallel spins, which are shown by convention.", "Through its 6 O, each Mn shares corners with 6 P. Through their 4 O, P1 and P2 each share corners with 2 Mn and 1 P (P–O–P 130 to 135°). Through its 4 O, P3 shares corners with 2 Mn and 2 P (P–O–P 130 to 135°). That count leaves out K.", "Started from a learned potential's guess instead, DFT ends with 26 of the 32 atoms over 0.15 Å from the places that are given, by up to 0.68 Å for O, in a cell that is strained by up to 2%, and with other spins. That is 6 meV higher for all 32 atoms together.", "Another structure of this formula, one from the Materials Project in space group C2/c, lies 2 meV per atom above the crystal, which counts as a tie, and its volume is about 3% larger.", "The magnetic order is undecided, since the lowest states are too close to rank with confidence.", "Occupations of the d shells' natural orbitals, out of 1 for each spin, with U = 1.7 eV on Mn: Mn1, majority 1.00, 0.99 × 2, 0.98, 0.39 and minority 0.22, 0.14, 0.09, 0.06, 0.04; Mn2, majority 1.00 × 2, 0.99 × 2, 0.42 and minority 0.22, 0.14, 0.08, 0.05, 0.04.", "The electrons with a U may settle in several states, and this is the lowest that a search found in this cell.", "The band gap is indirect, from the zone-boundary point k = (0.5, 0, 0.5) to a point near k = (0.46, 0.28, −0.17). Both edges of the gap belong to the majority spin. The least direct gap within one spin lies at the zone-boundary point k = (0.5, 0, 0.5). Here k is in the reciprocal axes of the conventional cell."]}, "run_times": {"relaxation_and_ground_state": ["The learned potential PET-OMat, first guess at the structure, which DFT may not use (32 atoms): 15 s on 4 vCPUs (AMD EPYC).", "r²SCAN+U single point, 47 runs (spin-polarised): from 7 s (32 atoms, 12 k-points, light settings) to 57 s (64 atoms, 48 k-points) on 16 vCPUs, summing to 18 min.", "r²SCAN+U search for the lowest filling of the orbitals, 3 runs (32 atoms, 8 k-points, spin-polarised, light settings): 30 to 45 s each on 4 vCPUs (AMD EPYC), summing to 2.0 min.", "r²SCAN+U search for the lowest filling of the orbitals (64 atoms, 4 k-points, spin-polarised, light settings): 20 s on 16 vCPUs (AMD EPYC).", "r²SCAN+U relaxation, 3 runs (32 atoms, spin-polarised): from 22 s (36 k-points, 3 steps) to 57 s (36 k-points, 12 steps) on 16 vCPUs (AMD EPYC), summing to 1.7 min.", "r²SCAN+U single point with band energies, 3 runs (32 atoms, 96 k-points, spin-polarised): from 46 s (bands at 45 k-points) to 76 s (bands at 104 k-points) on 16 vCPUs (AMD EPYC), summing to 2.8 min.", "Together these used 6.1 vCPU-hours."]}}